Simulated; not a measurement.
{"series": "Monolayers of SnS's type, with Si and Te above, X and Te below", "what_changes": "the element X", "about": "These values are gathered from the members' own records, and the series may have further members that aren't given here. A pair of members is compared in the methods that have both. The methods disagree on it if two put it in opposite orders, each by more than any stated margin, and it's otherwise too close to tell if one is within that margin. Signs are counted likewise. A percentage is null where the mean size is within the margin. Agreement between methods doesn't show that they're right.", "quantities": [{"quantity": "the size of the polarisation along x, in pC/m", "methods_and_checks": ["Plane-wave PAW DFT in VASP, for free-standing layers with static nuclei, each in its method's own structure. Any values in HSE06 or the RPA are instead single points on the r²SCAN+rVV10 structures. Each layer's type of structure is assumed, and it may never have been made in that form. The layer has two puckered planes, in a rectangular cell of 4 atoms. Its polar shift is the metals' along x (armchair), against the chalcogens that they face across the layer. The barrier is the top of the path over the polar form, with that form's lattice held. A free lattice could instead turn its polar axis by way of the form with the shift along the diagonal, which lies far lower. Polarisations, energies and gaps weren't checked against measurements. r²SCAN+rVV10's polar displacements are 21% off those measured in bulk crystals."], "members": [{"member": "SiGeTe₂ (Si and Te above, Ge and Te below)", "note": "In r²SCAN+rVV10, r²SCAN, PBEsol and LDA another form lies lower. In PBEsol and LDA its energies are single points with 20×20 k-points, which is finer than in most cases. Its own record lists a doubt.", "r²SCAN+rVV10": 427.0, "r²SCAN": 444.0, "PBEsol": 323.0, "HSE06": 416.0}, {"member": "SnSiTe₂ (Si and Te above, Sn and Te below)", "note": "In r²SCAN+rVV10, r²SCAN, PBEsol and LDA another form lies lower. In PBEsol and LDA its energies are single points with 20×20 k-points, which is finer than in most cases. Its own record lists a doubt.", "r²SCAN+rVV10": 390.0, "r²SCAN": 430.0, "PBEsol": 300.0, "HSE06": 384.0}], "agreement": {"margin": 2.0, "all methods": {"on_each_member's_sign": {"agree": 2, "disagree": 0}, "on_each_pair's_order": {"agree": 1, "disagree": 0}}, "r²SCAN against r²SCAN+rVV10": {"on_each_member's_sign": {"agree": 2, "disagree": 0}, "on_each_pair's_order": {"agree": 1, "disagree": 0}, "mean_difference": 28.5, "mean_absolute_difference_as_percent_of_the_mean_size": 7.0, "mean_absolute_difference_in_changes_between_members_as_percent_of_their_mean_size": 62.2}, "PBEsol against r²SCAN+rVV10": {"on_each_member's_sign": {"agree": 2, "disagree": 0}, "on_each_pair's_order": {"agree": 1, "disagree": 0}, "mean_difference": -97.0, "mean_absolute_difference_as_percent_of_the_mean_size": 23.7, "mean_absolute_difference_in_changes_between_members_as_percent_of_their_mean_size": 37.8}, "HSE06 against r²SCAN+rVV10": {"on_each_member's_sign": {"agree": 2, "disagree": 0}, "on_each_pair's_order": {"agree": 1, "disagree": 0}, "mean_difference": -8.5, "mean_absolute_difference_as_percent_of_the_mean_size": 2.1, "mean_absolute_difference_in_changes_between_members_as_percent_of_their_mean_size": 13.5}}}, {"quantity": "the barrier to uniform reversal with the lattice held, in meV per cell"}, {"quantity": "the energy with no polar shift over the polar form's, on that form's lattice, in meV per cell", "methods_and_checks": ["Plane-wave PAW DFT in VASP, for free-standing layers with static nuclei, each in its method's own structure. Any values in HSE06 or the RPA are instead single points on the r²SCAN+rVV10 structures. Each layer's type of structure is assumed, and it may never have been made in that form. The layer has two puckered planes, in a rectangular cell of 4 atoms. Its polar shift is the metals' along x (armchair), against the chalcogens that they face across the layer. The barrier is the top of the path over the polar form, with that form's lattice held. A free lattice could instead turn its polar axis by way of the form with the shift along the diagonal, which lies far lower. Polarisations, energies and gaps weren't checked against measurements. r²SCAN+rVV10's polar displacements are 21% off those measured in bulk crystals."], "members": [{"member": "SiGeTe₂ (Si and Te above, Ge and Te below)", "note": "In r²SCAN+rVV10, r²SCAN, PBEsol and LDA another form lies lower. In PBEsol and LDA its energies are single points with 20×20 k-points, which is finer than in most cases. Its own record lists a doubt.", "r²SCAN+rVV10": 146.84, "r²SCAN": 211.1, "PBEsol": 25.66, "HSE06": 174.62}, {"member": "SiTe", "note": "In r²SCAN+rVV10, r²SCAN, PBEsol and LDA another form lies lower. In r²SCAN+rVV10, r²SCAN, PBEsol and LDA its energies are single points with 20×20 k-points, which is finer than in most cases. Its own record lists a doubt.", "r²SCAN+rVV10": 144.65, "r²SCAN": 192.71, "PBEsol": 28.34, "HSE06": 197.15}, {"member": "SnSiTe₂ (Si and Te above, Sn and Te below)", "note": "In r²SCAN+rVV10, r²SCAN, PBEsol and LDA another form lies lower. In PBEsol and LDA its energies are single points with 20×20 k-points, which is finer than in most cases. Its own record lists a doubt.", "r²SCAN+rVV10": 240.86, "r²SCAN": 396.54, "PBEsol": 72.09, "HSE06": 269.83}], "agreement": {"margin": 0.5, "all methods": {"on_each_member's_sign": {"agree": 3, "disagree": 0}, "on_each_pair's_order": {"agree": 2, "disagree": 1}}, "r²SCAN against r²SCAN+rVV10": {"on_each_member's_sign": {"agree": 3, "disagree": 0}, "on_each_pair's_order": {"agree": 3, "disagree": 0}, "mean_difference": 89.3, "mean_absolute_difference_as_percent_of_the_mean_size": 50.3, "mean_absolute_difference_in_changes_between_members_as_percent_of_their_mean_size": 111.9}, "PBEsol against r²SCAN+rVV10": {"on_each_member's_sign": {"agree": 3, "disagree": 0}, "on_each_pair's_order": {"agree": 2, "disagree": 1}, "mean_difference": -135.0, "mean_absolute_difference_as_percent_of_the_mean_size": 76.3, "mean_absolute_difference_in_changes_between_members_as_percent_of_their_mean_size": 54.5}, "HSE06 against r²SCAN+rVV10": {"on_each_member's_sign": {"agree": 3, "disagree": 0}, "on_each_pair's_order": {"agree": 2, "disagree": 1}, "mean_difference": 36.4, "mean_absolute_difference_as_percent_of_the_mean_size": 20.5, "mean_absolute_difference_in_changes_between_members_as_percent_of_their_mean_size": 25.7}}}, {"quantity": "the polar shift along x, in Å", "methods_and_checks": ["Plane-wave PAW DFT in VASP, for free-standing layers with static nuclei, each in its method's own structure. Any values in HSE06 or the RPA are instead single points on the r²SCAN+rVV10 structures. Each layer's type of structure is assumed, and it may never have been made in that form. The layer has two puckered planes, in a rectangular cell of 4 atoms. Its polar shift is the metals' along x (armchair), against the chalcogens that they face across the layer. The barrier is the top of the path over the polar form, with that form's lattice held. A free lattice could instead turn its polar axis by way of the form with the shift along the diagonal, which lies far lower. Polarisations, energies and gaps weren't checked against measurements. r²SCAN+rVV10's polar displacements are 21% off those measured in bulk crystals."], "members": [{"member": "SiGeTe₂ (Si and Te above, Ge and Te below)", "note": "In r²SCAN+rVV10, r²SCAN, PBEsol and LDA another form lies lower. In PBEsol and LDA its energies are single points with 20×20 k-points, which is finer than in most cases. Its own record lists a doubt.", "r²SCAN+rVV10": 0.355, "r²SCAN": 0.405, "PBEsol": 0.218}, {"member": "SiTe", "note": "In r²SCAN+rVV10, r²SCAN, PBEsol and LDA another form lies lower. In r²SCAN+rVV10, r²SCAN, PBEsol and LDA its energies are single points with 20×20 k-points, which is finer than in most cases. Its own record lists a doubt.", "r²SCAN+rVV10": 0.353, "r²SCAN": 0.389, "PBEsol": 0.225}, {"member": "SnSiTe₂ (Si and Te above, Sn and Te below)", "note": "In r²SCAN+rVV10, r²SCAN, PBEsol and LDA another form lies lower. In PBEsol and LDA its energies are single points with 20×20 k-points, which is finer than in most cases. Its own record lists a doubt.", "r²SCAN+rVV10": 0.413, "r²SCAN": 0.507, "PBEsol": 0.272}], "agreement": {"margin": 0.01, "all methods": {"on_each_member's_sign": {"agree": 3, "disagree": 0}, "on_each_pair's_order": {"agree": 2, "disagree": 0, "too_close_to_tell": 1}}, "r²SCAN against r²SCAN+rVV10": {"on_each_member's_sign": {"agree": 3, "disagree": 0}, "on_each_pair's_order": {"agree": 2, "disagree": 0, "too_close_to_tell": 1}, "mean_difference": 0.06, "mean_absolute_difference_as_percent_of_the_mean_size": 16.1, "mean_absolute_difference_in_changes_between_members_as_percent_of_their_mean_size": 96.7}, "PBEsol against r²SCAN+rVV10": {"on_each_member's_sign": {"agree": 3, "disagree": 0}, "on_each_pair's_order": {"agree": 2, "disagree": 0, "too_close_to_tell": 1}, "mean_difference": -0.135, "mean_absolute_difference_as_percent_of_the_mean_size": 36.2, "mean_absolute_difference_in_changes_between_members_as_percent_of_their_mean_size": 21.7}}}, {"quantity": "the gap, in eV", "methods_and_checks": ["Plane-wave PAW DFT in VASP, for free-standing layers with static nuclei, each in its method's own structure. Any values in HSE06 or the RPA are instead single points on the r²SCAN+rVV10 structures. Each layer's type of structure is assumed, and it may never have been made in that form. The layer has two puckered planes, in a rectangular cell of 4 atoms. Its polar shift is the metals' along x (armchair), against the chalcogens that they face across the layer. The barrier is the top of the path over the polar form, with that form's lattice held. A free lattice could instead turn its polar axis by way of the form with the shift along the diagonal, which lies far lower. Polarisations, energies and gaps weren't checked against measurements. r²SCAN+rVV10's polar displacements are 21% off those measured in bulk crystals."], "members": [{"member": "SiGeTe₂ (Si and Te above, Ge and Te below)", "note": "In r²SCAN+rVV10, r²SCAN, PBEsol and LDA another form lies lower. In PBEsol and LDA its energies are single points with 20×20 k-points, which is finer than in most cases. Its own record lists a doubt.", "r²SCAN+rVV10": 0.658, "r²SCAN": 0.752, "PBEsol": 0.407, "PBEsol with spin–orbit coupling": 0.382, "HSE06": 0.897}, {"member": "SiTe", "note": "In r²SCAN+rVV10, r²SCAN, PBEsol and LDA another form lies lower. In r²SCAN+rVV10, r²SCAN, PBEsol and LDA its energies are single points with 20×20 k-points, which is finer than in most cases. Its own record lists a doubt.", "r²SCAN+rVV10": 0.399, "r²SCAN": 0.476, "PBEsol": 0.185, "PBEsol with spin–orbit coupling": 0.155, "HSE06": 0.633}, {"member": "SnSiTe₂ (Si and Te above, Sn and Te below)", "note": "In r²SCAN+rVV10, r²SCAN, PBEsol and LDA another form lies lower. In PBEsol and LDA its energies are single points with 20×20 k-points, which is finer than in most cases. Its own record lists a doubt.", "r²SCAN+rVV10": 0.748, "r²SCAN": 0.849, "PBEsol": 0.522, "PBEsol with spin–orbit coupling": 0.437, "HSE06": 0.951}], "agreement": {"margin": 0.02, "all methods": {"on_each_member's_sign": {"agree": 3, "disagree": 0}, "on_each_pair's_order": {"agree": 3, "disagree": 0}}, "r²SCAN against r²SCAN+rVV10": {"on_each_member's_sign": {"agree": 3, "disagree": 0}, "on_each_pair's_order": {"agree": 3, "disagree": 0}, "mean_difference": 0.0907, "mean_absolute_difference_as_percent_of_the_mean_size": 15.1, "mean_absolute_difference_in_changes_between_members_as_percent_of_their_mean_size": 6.9}, "PBEsol against r²SCAN+rVV10": {"on_each_member's_sign": {"agree": 3, "disagree": 0}, "on_each_pair's_order": {"agree": 3, "disagree": 0}, "mean_difference": -0.23, "mean_absolute_difference_as_percent_of_the_mean_size": 38.3, "mean_absolute_difference_in_changes_between_members_as_percent_of_their_mean_size": 10.6}, "PBEsol with spin–orbit coupling against r²SCAN+rVV10": {"on_each_member's_sign": {"agree": 3, "disagree": 0}, "on_each_pair's_order": {"agree": 3, "disagree": 0}, "mean_difference": -0.277, "mean_absolute_difference_as_percent_of_the_mean_size": 46.0, "mean_absolute_difference_in_changes_between_members_as_percent_of_their_mean_size": 19.2}, "HSE06 against r²SCAN+rVV10": {"on_each_member's_sign": {"agree": 3, "disagree": 0}, "on_each_pair's_order": {"agree": 3, "disagree": 0}, "mean_difference": 0.225, "mean_absolute_difference_as_percent_of_the_mean_size": 37.5, "mean_absolute_difference_in_changes_between_members_as_percent_of_their_mean_size": 10.3}}}]}